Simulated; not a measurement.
{"formula": "Ba2ZnTeO6", "space_group": "R-3m", "property": "Seebeck coefficient against doping and temperature", "of": {"carriers": "holes"}, "method": {"name": "Boltzmann equation at a constant relaxation time, on HSE06's bands with spin–orbit coupling, as our own script fitted them to its levels and r²SCAN's", "program": "The DFT code and BoltzTraP2 26.3.1", "known_error": "In our only tests with gaps over 1 eV in r²SCAN, on three oxides and TiCoSb, whose gaps reach 2.2 eV, it fell short of all 14 measured coefficients, typically by a third. Our checks add no k-points between the lines that a note describes, so a value can occasionally be off by several times what they show, above all where many bands cross near an edge, as in a supercell."}, "notes": ["Each mass is that of one parabolic band with as many holes and the same conductivity or Seebeck coefficient.", "The values without an axis are for grains of all orientations side by side.", "While one sign of carrier conducts, the coefficient depends on how the relaxation time changes with energy, and not on its length. The second set of values has scattering in proportion to the density of states, which in doped crystals missed measurements by more, nearly always falling short, and sometimes had the wrong sign.", "Doping only moves the Fermi level in the static crystal's bands, which is crude at 10²¹ per cm³. Phonon drag and polarons are left out, and whether the crystal can be so doped or so heated isn't calculated.", "The remaining notes are on the crystal's structure and ground state.", "The gap in r²SCAN is typically 20 to 30% too narrow, by our tests."], "caution": "Some of these results are doubtful; see the notes after them.", "structure": {"cell": {"a": 5.835, "c": 28.715}, "sites": [["Ba", "6c", 0, 0, 0.1276], ["Ba", "6c", 0, 0, 0.2812], ["Zn", "6c", 0, 0, 0.4032], ["Te", "3a", 0, 0, 0], ["Te", "3b", 0, 0, 0.5], ["O", "18h", 0.1531, 0.8469, 0.4598], ["O", "18h", 0.1553, 0.8447, 0.0391]], "relaxed_in": "r²SCAN", "starting_structure": "a calculated one from the Materials Cloud three-dimensional crystals database, as copied in the data set Massive Atomic Diversity"}, "values": {"net_doping_per_cm3": [1e+18, 1e+19, 1e+20, 1e+21], "seebeck_coefficient_microvolt_per_K": {"300 K": [730, 532, 334, 141], "600 K": [784, 585, 387, 188], "900 K": [814, 615, 417, 218]}, "seebeck_coefficient_with_scattering_by_density_of_states_microvolt_per_K": {"300 K": [689, 491, 294, 116], "600 K": [766, 568, 370, 176], "900 K": [800, 602, 404, 206]}, "seebeck_coefficient_by_axis_microvolt_per_K": {"a": {"300 K": [736, 538, 341, 148], "600 K": [790, 592, 393, 194], "900 K": [818, 620, 421, 222]}, "c": {"300 K": [708, 509, 311, 114], "600 K": [754, 556, 357, 156], "900 K": [789, 591, 392, 194]}}, "conductivity_over_relaxation_time_1e18_per_ohm_m_s": {"300 K": [0.012, 0.12, 1.2, 11], "600 K": [0.0085, 0.085, 0.85, 7.7], "900 K": [0.0065, 0.065, 0.65, 6.0]}, "conductivity_over_relaxation_time_by_axis_1e18_per_ohm_m_s": {"a": {"300 K": [0.014, 0.14, 1.4, 13], "600 K": [0.01, 0.1, 1.0, 9.7], "900 K": [0.0082, 0.082, 0.81, 7.6]}, "c": {"300 K": [0.0081, 0.081, 0.8, 6.5], "600 K": [0.0047, 0.047, 0.46, 3.9], "900 K": [0.0032, 0.031, 0.31, 2.7]}}, "fermi_level_below_the_valence_band_top_eV": {"300 K": [-0.16, -0.1, -0.04, 0.03], "600 K": [-0.38, -0.26, -0.14, -0.01], "900 K": [-0.61, -0.43, -0.25, -0.06]}, "conductivity_mass_in_electron_masses": {"300 K": [2.4, 2.4, 2.4, 2.7], "600 K": [3.3, 3.3, 3.3, 3.6], "900 K": [4.3, 4.3, 4.4, 4.7]}, "seebeck_mass_in_electron_masses": {"300 K": [6.2, 6.2, 6.2, 5.6], "600 K": [4.7, 4.7, 4.7, 4.3], "900 K": [4.0, 4.0, 4.0, 3.7]}, "highest_power_factor_over_relaxation_time_1e10_W_per_m_K2_s": {"300 K": 22, "600 K": 27, "900 K": 28}, "doping_at_that_power_factor_per_cm3": {"300 K": 6e+20, "600 K": 1e+21, "900 K": 1e+21}, "seebeck_coefficient_at_that_power_factor_microvolt_per_K": {"300 K": 179, "600 K": 191, "900 K": 218}, "gap_of_these_bands_eV": 3.85}, "ground_state": {"method": "r²SCAN", "program": "dft", "energy_above_hull_meV_per_atom": 0, "magnetic_order": "none"}, "notes_on_the_results": {"notes": ["The bands are r²SCAN's, corrected by a fit to HSE06's own levels at 34 k-points. Near the edges the fit misses a point that is left out of it by about 2 meV, on average.", "The bands have a gap of 3.85 eV, against a gap of 2.78 eV in r²SCAN with spin–orbit coupling.", "Within 0.3 eV of their top, the valence bands have maxima at the zone-boundary point k = (0, 0.5, 1) (3 valleys), at Γ (one valley, 0.06 eV lower), at Γ (one valley, 0.09 eV lower), at the zone-boundary point k = (0, 0, 1.5) (one valley, 0.23 eV lower) and further off at other points. Here k is in the reciprocal axes of the conventional cell. Valleys with a barrier of under 15 meV between them count as one. Where two bands cross, the interpolation can make the crossing look like a valley.", "The sums count the calculated bands' states within 1.2 eV of the band edges, with BoltzTraP2's limit on the Fermi function's argument (fd._FD_XMAX) set to 60. For the second set, our script finds the mean squared velocity at each energy in bins of 0.005 meV, on up to eight randomly shifted k-meshes.", "BoltzTraP2 interpolated the bands from 319 k-points that symmetry leaves distinct, and misses further points near the edges by about 1 meV. The crystal's lattice planes lie up to 9.6 Å apart, so each k-point near a band edge was put on a line of 16 across the zone, at right angles to those planes. As a check, the sums were repeated with lines of half as many, and with a Fourier series that is smoother from one line to the next, each time with other random shifts. That changes the given tables of Seebeck coefficients and conductivities by 1% or less, with a coefficient's size taken as at least 86 μV/K and at most 500.", "The highest power factor is sought among the dopings of 10¹⁷ to 10²¹ per cm³ that give the coefficient the carriers' own sign, and leave the Fermi level within 0.5 eV of the gap. At 900 K it is still rising at one of those limits."]}, "run_times": {"this_property": ["r²SCAN+SOC single point with band energies, 5 runs (20 atoms, 32 k-points): from 10 s (bands at 4 k-points) to 55 s (bands at 94 k-points) on 16 vCPUs (AMD EPYC), summing to 2.3 min.", "Gaussian-process model of a hybrid's correction to the bands, 3 runs: 1 to 2 s each on 4 vCPUs (AMD EPYC), summing to 4 s.", "HSE06+SOC single point with band energies, 3 runs (20 atoms, 16 k-points, light settings): from 91 s (bands at 9 k-points) to 2.1 min (bands at 12 k-points) on 32 vCPUs (AMD EPYC), summing to 5.2 min.", "r²SCAN+SOC single point with band energies, 3 runs (20 atoms, 32 k-points, bands at 68 k-points): 2.6 to 3.2 min each on 16 vCPUs (Intel Xeon), summing to 8.8 min.", "BoltzTraP2, band interpolation and Boltzmann transport, 3 runs (20 atoms, 15 bands): from 29 s to 33 s (both of those: 319 irreducible k-points) on 4 vCPUs (Intel Xeon), summing to 91 s.", "BoltzTraP2, band interpolation and search for valleys (20 atoms, 15 bands, 121 irreducible k-points): 4 s on 4 vCPUs (Intel Xeon).", "Together these used 5.9 vCPU-hours."]}}